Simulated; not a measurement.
{"property": "hyperfine couplings of a paramagnetic defect, as ESR and ENDOR would see them", "host": "zinc-blende InP", "formula": "InP", "defect": "a vacancy of In next to a vacancy of P", "symbol": "v_In–v_P", "charge": 1, "spin_S": "1/2", "method": "Every coupling is calculated by DFT, and not measured, in the plane-wave PAW program VASP 6.6.1 (a patched build), with the tensors as in Szász, Hornos, Marsman and Gali (Phys. Rev. B 88, 075202). Each is under its method's name: the screened hybrid HSE06; DD-PBE0, an unscreened hybrid with a share of 1/ε∞ = 0.103 of exact exchange (with ε∞ from r²SCAN in our DFT code); the meta-GGA r²SCAN; or the GGA PBEsol. With less exact exchange a trapped carrier tends to spread further. The cell has 216 sites, on r²SCAN's lattice from our DFT code, with one mean-value k-point, a cutoff of 280 eV and the PAW files In and P_GW. The starting structure and the spin came from an earlier search over sites, shapes and spins, in r²SCAN and HSE06 in our DFT code. HSE06 relaxed it at that spin, aiming at forces under 0.05 eV/Å. Each method was then made self-consistent at that one structure and spin, from HSE06's orbitals. To show the one k-point's error, which is probably smaller in the hybrids, PBEsol was also run on a 2×2×2 Monkhorst–Pack mesh. It leaves out the frozen core's polarisation at In and P. No quadrupole coupling is given for In, as the field gradient there depends too much on the PAW file or on spin–orbit coupling. The calculation is scalar-relativistic, with no spin–orbit coupling, and so has no g shift and no orbital term. It has no vibrations either. Nuclear spins, moments and abundances are from EasySpin's table, after Stone (IAEA INDC(NDS)-0658 and 0650).", "lab_check": "For nuclei other than transition-metal guests' own, the method passed its check against 73 measured couplings of 45 centres: HSE06's median error in a coupling's size was 7%, with 65 within 30%. DD-PBE0's was 7%, r²SCAN's 10% and PBEsol's 19%. HSE06's median error in 16 measured quadrupole couplings' sizes was 8%, and 58 of 71 centres had the point group of their source's model. Signs weren't checked, and many of the measured values were read from abstracts or from others' tables. Another 8 measured centres have no finished calculation.", "known_error": "In tests in HSE06 on a few centres, the largest coupling of the atom with the most spin changed by up to 7% in a cell twice as large (5 centres, in SiC, AlN, Si₃N₄ and HfO₂), by up to 3% with a higher cutoff and finer grids (9 centres), and by under 1% when relaxed further (10). In the first two of those tests, weaker couplings changed by up to 11% and 6%. All of those were at the Γ point. For five more centres in smaller cells of InGaZnO₄, In₂O₃ and ZnO, three of them at a mean-value point, the higher cutoff and finer grids changed none by over 4%. In narrower gaps the spin reaches further, and the errors are larger: for Se⁺ in Si, in PBEsol, 512 sites on a mesh changed the nearest Si's coupling by about 20%, and a weaker one by over a factor of two. Each PAW file was tested on a few small radicals or free ions, against all-electron X2C in PySCF in the same functional, with the coupling's operator by our own code. Each isotope below has VASP's error in a for the worst test with s-like spin, and for the worst with pure p or d spin, whose a comes from polarisation alone, where there was such a test. Those errors are percentages of the all-electron HSE06 value, and a positive one lies on the side away from zero. With p or d spin, much of r²SCAN's and PBEsol's difference from HSE06 in a is this error in the core's treatment, so b and the atoms' spins compare the functionals more fairly. The field gradients weren't tested in that way. Quadrupole couplings of B, Zn, Ga, Ge and In may be somewhat off. Searching 61 defects again, with three times the random moves, found a lower state at 7 of their 183 stable charges (4%).", "definitions": "Couplings are for H = S·A·I, with the state's whole spin S, and include the sign of the isotope's magnetic moment. The isotropic part a is the contact term. The axial part b is half of the dipolar principal value of largest size, so an axial tensor has a + 2b along its axis and a − b across it. At g = 2, 28.0 MHz splits a line by 1 mT. Vzz is the electric field gradient's principal value of largest size, and η is |Vxx − Vyy|/|Vzz|. In the methods other than HSE06, b and Vzz are from the principal values whose axes lie nearest to HSE06's. An atom's spin is the net spin, in electrons, of all the space that is nearer to it than to any other atom, so a vacancy's is shared among its neighbours. The parts by angular momentum are those within its PAW sphere, which misses much of a diffuse orbital and can take in some of a neighbour's. Places are in Å from the defect's middle. They and the axes are in the Cartesian frame of the primitive cell below. A small v is a vacancy.", "structure_in_HSE06": {"in_words": "A 4-fold site of P is empty. A 4-fold site of In is empty. The two empty sites are 2.56 Å apart.", "atoms_as_element_x_y_z_spin": ["P 1.99 0.55 2.05 0.02", "P 2.00 -2.05 -0.55 0.02", "P -0.78 -2.29 2.29 0.74", "In 1.09 2.52 -2.52 0.00", "In -2.51 -1.09 -2.55 0.00", "In -2.51 2.55 1.09 0.00"]}, "spin_on_all_atoms_by_element": {"HSE06": {"In": 0.04, "P": 0.96}, "DD-PBE0": {"In": 0.05, "P": 0.95}, "r²SCAN": {"In": 0.03, "P": 0.97}, "PBEsol": {"In": 0.07, "P": 0.93}, "PBEsol on the mesh": {"In": 0.07, "P": 0.93}}, "isotopes": {"³¹P": {"I": "1/2", "γ/2π_MHz/T": 17.251, "natural_abundance_percent": 100.0, "tests_on_radicals": {"with s-like spin": {"all_electron_a_in_HSE06_MHz": 1159, "VASP's_error_percent": {"HSE06": 2, "r²SCAN": -4, "PBEsol": 3}}, "with pure p spin": {"all_electron_a_in_HSE06_MHz": 131, "VASP's_error_percent": {"HSE06": 14, "r²SCAN": -21, "PBEsol": 31}}, "VASP's_error_in_b_in_HSE06_percent": -1}}, "¹¹⁵In": {"I": "9/2", "γ/2π_MHz/T": 9.386, "Q_barn": 0.77, "natural_abundance_percent": 95.71, "tests_on_radicals": {"with s-like spin": {"all_electron_a_in_HSE06_MHz": 3007, "VASP's_error_percent": {"HSE06": -1, "r²SCAN": 1, "PBEsol": 4}}, "with pure p spin": {"all_electron_a_in_HSE06_MHz": -489, "VASP's_error_percent": {"HSE06": 8, "r²SCAN": 53, "PBEsol": 2}}, "VASP's_error_in_b_in_HSE06_percent": 2}}}, "about_the_shells": "No symmetry was imposed on the runs. The approximate point group has those of the crystal's operations that keep the nearby atoms within 0.07 Å (0.2 Å in a flexible network, if its bonds match), and the main spins and their couplings within 15%, in HSE06 or on a mesh if one was run. Spins and tensors are averaged over it, since the supercell and its k-point often have less symmetry than the defect. Where they split like nuclei by more than that, the group found is too low. A shell is the nuclei of one element that lie about as far from the defect's middle and whose principal values match within about 5% of the largest, by symmetry or by chance. Its values are their mean, and its place, neighbours and axis are those of one of them. Only the defect's own atoms, those with the most spin and the most strongly coupled are given, and none that lies nearly as close to the defect's image in the next cell. The values are for one frozen structure, whose spin can be gathered on fewer atoms than ESR finds. A real centre that hops or tunnels between like distortions shows their average, and one on another of the host's sites may differ.", "approximate_point_group": "Cs", "shells": [{"nucleus": "³¹P", "count": 1, "role": "the one with the most spin in HSE06", "place_Å": "-0.78 -2.29 2.29", "neighbours": "3 In at 2.55 to 2.56 Å", "spin_on_each_atom": {"HSE06": 0.741, "DD-PBE0": 0.668, "r²SCAN": 0.689, "PBEsol": 0.55, "PBEsol on the mesh": 0.567}, "spin_in_its_sphere_in_HSE06": {"s": 0.021, "p": 0.367, "d": -0.001}, "isotropic_a_MHz": {"HSE06": 288, "DD-PBE0": 230, "r²SCAN": 370, "PBEsol": 230, "PBEsol on the mesh": 233}, "axial_b_MHz": {"HSE06": 234, "DD-PBE0": 213, "r²SCAN": 216, "PBEsol": 175, "PBEsol on the mesh": 179}, "principal_values_in_HSE06_MHz": [756, 54.9, 53.3], "axis_of_b_in_HSE06": "0.59 0.57 -0.57"}, {"nucleus": "¹¹⁵In", "count": 2, "place_Å": "-2.16 -3.74 0.72", "from_the_nearest_atom_with_the_most_spin_Å": 2.55, "neighbours": "4 P at 2.53 to 2.58 Å", "spin_on_each_atom": {"HSE06": 0.006, "DD-PBE0": 0.007, "r²SCAN": 0.004, "PBEsol": 0.009, "PBEsol on the mesh": 0.009}, "spin_in_its_sphere_in_HSE06": {"s": -0.004, "p": -0.001, "d": 0.01}, "isotropic_a_MHz": {"HSE06": -111, "DD-PBE0": -98.3, "r²SCAN": -99.0, "PBEsol": -73.5, "PBEsol on the mesh": -73.2}, "axial_b_MHz": {"HSE06": 4.16, "DD-PBE0": 4.28, "r²SCAN": 3.13, "PBEsol": 4.24, "PBEsol on the mesh": 4.14}, "principal_values_in_HSE06_MHz": [-118, -113, -103], "axis_of_b_in_HSE06": "0.61 0.42 0.67"}, {"nucleus": "¹¹⁵In", "count": 1, "place_Å": "0.81 -3.71 3.71", "from_the_nearest_atom_with_the_most_spin_Å": 2.56, "neighbours": "4 P at 2.54 to 2.57 Å", "spin_on_each_atom": {"HSE06": 0.001, "DD-PBE0": 0.002, "r²SCAN": -0.001, "PBEsol": 0.004, "PBEsol on the mesh": 0.005}, "spin_in_its_sphere_in_HSE06": {"s": -0.004, "p": -0.007, "d": 0.009}, "isotropic_a_MHz": {"HSE06": -102, "DD-PBE0": -90.7, "r²SCAN": -87.8, "PBEsol": -71.3, "PBEsol on the mesh": -72.1}, "axial_b_MHz": {"HSE06": -1.84, "DD-PBE0": -1.91, "r²SCAN": -1.98, "PBEsol": -1.82, "PBEsol on the mesh": -1.74}, "principal_values_in_HSE06_MHz": [-106, -101, -100], "axis_of_b_in_HSE06": "0.89 0.33 -0.33"}, {"nucleus": "³¹P", "count": 2, "place_Å": "2.00 -2.05 -0.55", "from_the_nearest_atom_with_the_most_spin_Å": 3.98, "neighbours": "3 In at 2.51 to 2.53 Å", "spin_on_each_atom": {"HSE06": 0.025, "DD-PBE0": 0.032, "r²SCAN": 0.032, "PBEsol": 0.04, "PBEsol on the mesh": 0.038}, "spin_in_its_sphere_in_HSE06": {"s": 0.003, "p": 0.012}, "isotropic_a_MHz": {"HSE06": 68.8, "DD-PBE0": 69.3, "r²SCAN": 80.6, "PBEsol": 69.7, "PBEsol on the mesh": 72.6}, "axial_b_MHz": {"HSE06": 7.58, "DD-PBE0": 9.98, "r²SCAN": 9.75, "PBEsol": 12.5, "PBEsol on the mesh": 11.5}, "principal_values_in_HSE06_MHz": [83.9, 61.6, 60.8], "axis_of_b_in_HSE06": "0.72 -0.24 -0.65"}, {"nucleus": "³¹P", "count": 2, "place_Å": "-3.68 -2.21 5.17", "from_the_nearest_atom_with_the_most_spin_Å": 4.09, "neighbours": "4 In at 2.56 Å", "spin_on_each_atom": {"HSE06": 0.043, "DD-PBE0": 0.046, "r²SCAN": 0.046, "PBEsol": 0.048, "PBEsol on the mesh": 0.047}, "spin_in_its_sphere_in_HSE06": {"s": 0.002, "p": 0.025}, "isotropic_a_MHz": {"HSE06": 27.2, "DD-PBE0": 21.9, "r²SCAN": 33.0, "PBEsol": 23.4, "PBEsol on the mesh": 26.1}, "axial_b_MHz": {"HSE06": 16.5, "DD-PBE0": 17.7, "r²SCAN": 17.3, "PBEsol": 17.9, "PBEsol on the mesh": 17.2}, "principal_values_in_HSE06_MHz": [60.2, 11.1, 10.5], "axis_of_b_in_HSE06": "0.68 0.33 -0.66"}, {"nucleus": "³¹P", "count": 1, "place_Å": "-0.73 -5.17 5.17", "from_the_nearest_atom_with_the_most_spin_Å": 4.07, "neighbours": "4 In at 2.55 to 2.57 Å", "spin_on_each_atom": {"HSE06": 0.04, "DD-PBE0": 0.043, "r²SCAN": 0.043, "PBEsol": 0.046, "PBEsol on the mesh": 0.046}, "spin_in_its_sphere_in_HSE06": {"s": 0.002, "p": 0.023}, "isotropic_a_MHz": {"HSE06": 27.1, "DD-PBE0": 22.4, "r²SCAN": 32.4, "PBEsol": 24.1, "PBEsol on the mesh": 26.5}, "axial_b_MHz": {"HSE06": 15.2, "DD-PBE0": 16.5, "r²SCAN": 16.0, "PBEsol": 17.1, "PBEsol on the mesh": 17.1}, "principal_values_in_HSE06_MHz": [57.4, 12.1, 11.6], "axis_of_b_in_HSE06": "-0.35 -0.66 0.66"}, {"nucleus": "¹¹⁵In", "count": 2, "place_Å": "3.63 2.07 0.86", "from_the_nearest_atom_with_the_most_spin_Å": 6.36, "neighbours": "4 P at 2.52 to 2.62 Å", "spin_on_each_atom": {"HSE06": 0.007, "DD-PBE0": 0.008, "r²SCAN": 0.009, "PBEsol": 0.01, "PBEsol on the mesh": 0.01}, "spin_in_its_sphere_in_HSE06": {"s": 0.002, "p": 0.006, "d": 0.001}, "isotropic_a_MHz": {"PBEsol": 36.5, "PBEsol on the mesh": 49.0}, "axial_b_MHz": {"HSE06": 3.98, "DD-PBE0": 4.85, "r²SCAN": 4.96, "PBEsol": 5.88, "PBEsol on the mesh": 5.38}, "principal_values_in_HSE06_MHz": [43.0, 31.3, 30.9], "axis_of_b_in_HSE06": "0.61 0.52 -0.59"}, {"nucleus": "¹¹⁵In", "count": 1, "place_Å": "-5.16 -3.69 3.69", "from_the_nearest_atom_with_the_most_spin_Å": 4.8, "neighbours": "4 P at 2.56 Å", "spin_on_each_atom": {"HSE06": -0.001, "DD-PBE0": -0.001, "r²SCAN": -0.002, "PBEsol": -0.001, "PBEsol on the mesh": -0.001}, "spin_in_its_sphere_in_HSE06": {"s": -0.001, "p": -0.002, "d": 0.001}, "isotropic_a_MHz": {"HSE06": -14.7, "DD-PBE0": -15.1, "r²SCAN": -16.1, "PBEsol": -14.9, "PBEsol on the mesh": -14.6}, "axial_b_MHz": {"HSE06": -0.35, "DD-PBE0": -0.34, "r²SCAN": -0.55, "PBEsol": -0.35, "PBEsol on the mesh": -0.34}, "principal_values_in_HSE06_MHz": [-15.4, -14.4, -14.3], "axis_of_b_in_HSE06": "0.00 0.71 0.71"}], "agreement_between_methods": {"about": "Each is against HSE06. The overlap is 1 − Σ|s − s′|/Σ(|s| + |s′|) over all atoms, and is 1 where their spins are the same. The counts and the mean are over the shells above that have a principal value of 5 MHz or more in HSE06, and the mean is of the changes' sizes, in the principal value whose axis lies nearest to that of HSE06's largest.", "DD-PBE0": {"overlap_of_the_atoms'_spins": 0.93, "shells_with_the_same_sign_of_a": "8 of 8", "same_strongest_shell": true, "mean_change_in_the_largest_principal_value_percent": 7}, "r²SCAN": {"overlap_of_the_atoms'_spins": 0.94, "shells_with_the_same_sign_of_a": "8 of 8", "same_strongest_shell": true, "mean_change_in_the_largest_principal_value_percent": 12}, "PBEsol": {"overlap_of_the_atoms'_spins": 0.82, "shells_with_the_same_sign_of_a": "8 of 8", "same_strongest_shell": true, "mean_change_in_the_largest_principal_value_percent": 14}}, "host_crystal": {"space_group": "F-43m", "primitive_cell_Å": ["2.9534 -2.9534 0.0000", "-2.9534 0.0000 -2.9533", "2.9534 2.9534 0.0000"], "supercell_matrix": [[-3, -6, -3], [-3, 0, 3], [-3, 0, -3]], "nearest_image_Å": 17.7}, "run_times": ["a rough start in PBEsol or PBEsol+U, an HSE06 relaxation, and the couplings in HSE06 and then in the three other methods, and in PBEsol on a mesh, in VASP (214 atoms): 9,528 s on 32 vCPUs (AMD EPYC)."]}